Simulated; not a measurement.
{"material": "amorphous In₄₂Sn₂₇Ge₁₈Si₁₃ oxide", "nominal_atomic_percent": {"Ge": 6.45, "In": 15.05, "O": 64.16, "Si": 4.66, "Sn": 9.68}, "how_its_cells_were_made": "The learned potential PET-MAD-S 1.6 cooled 6 melts of about 101 atoms (starting temperature 3300 to 3700 K) at 73 to 82 K/ps, with its pressure corrected to DFT's, to 45% of their starting temperature, and then to 300 K in a few ps. VASP, in r²SCAN+rVV10 without spin, then relaxed each glass's atoms and volume at 0 K. Springs kept the hot anions from pairing. So fast a quench leaves more disorder than a real glass has, and the composition may really crystallise or unmix.", "cells": 6, "density": {"method": "The volume that VASP's r²SCAN+rVV10 gave after the learned potential's quench.", "known_error": "It was 4% from the measured density (root mean square) in 45 oxide glasses and dense films.", "g_per_cm3": 5.87}, "thermal_conductivity": {"method": "Calculated by the harmonic theory of Allen and Feldman, in r²SCAN+rVV10 without spin, by our plane-wave PAW DFT code. That relaxed each cell's atoms again at its volume, to 0.003 eV/Å, and found its force constants by perturbation theory, at 500 eV and Γ. They were interpolated to 4×4×4 wavevectors, with the long-ranged forces of the Born charges. A mode's diffusivity sums its couplings to the others by the heat flux, and we gave that sum's delta function a Gaussian's standard deviation of 1.1 to 1.2 meV, which is four spacings of the lower half of the modes. The modes have Bose–Einstein statistics, and the structure is frozen at every temperature. Anharmonicity, the long free paths of sound waves, any electrons' heat and a film's interfaces are left out.", "known_error": "It usually reads low, and it failed its check on films. For about 55 bulk oxide glasses at room temperature, it gave a median 0.8 of the measured value, and 0.65 to 1.1 for eight in ten. About a quarter of those were measured as diffusivities, which we multiplied by our own heat capacities. For 19 oxide and nitride films the median was 0.8 too, but that range was 0.5 to 1.6, and it predicted the changes between one laboratory's films no better than assuming none. In–Zn and In–Ga–Zn oxides read 0.45 to 0.75, and no oxide of Hf or Zr could be checked. Other temperatures are nearly unchecked, and the cold values can be much lower still, as Si₃N₄'s was at 100 K.", "numerical_tests": "In tests on three to fourteen oxide cells each, other k-points, a higher cutoff or HSE06 moved the value at 300 K by under 2%. Twice the atoms moved Al₂O₃'s by 2%, and SiO₂'s by −1 ± 8%. VASP's force constants, with our own sum, agreed within 3% in two cells.", "at_300_k_w_per_m_k": 0.694, "its_standard_error_over_the_cells": 0.02, "by_cell_at_300_k_w_per_m_k": {"1": 0.716, "2": 0.676, "3": 0.631, "4": 0.733, "5": 0.715, "6": 0.693}, "thermal_diffusivity_at_300_k_mm2_per_s": 0.291, "by_temperature_w_per_m_k": {"100 K": 0.401, "150 K": 0.521, "200 K": 0.601, "250 K": 0.656, "300 K": 0.694, "400 K": 0.741, "500 K": 0.767, "600 K": 0.783}}, "minimum_thermal_conductivity": {"method": "Cahill and Pohl's formula, for comparison, with the speeds of sound from Voigt's averages of VASP's r²SCAN+rVV10 elastic constants. For those a learned potential proposed how the ions follow a strain.", "known_error": "For about 75 oxides and nitrides, the value at 300 K was a median 1.0 times the measured one, and 0.7 to 1.6 for eight in ten. Such cells' Young's moduli average about a fifth under the measured ones, so the speeds are probably a tenth low.", "longitudinal_and_transverse_speeds_km_per_s": [5.07, 2.56], "at_300_k_w_per_m_k": 0.93, "at_high_temperature_w_per_m_k": 1.0}, "thermodynamics": {"method": "Our harmonic sums over the same r²SCAN+rVV10 modes of our DFT code, at constant volume.", "known_error": "They weren't checked against measurements. They leave out anharmonicity, expansion, the glass transition and the configurational entropy.", "heat_capacity_j_per_g_k": {"100 K": 0.174, "150 K": 0.256, "200 K": 0.32, "250 K": 0.369, "300 K": 0.406, "400 K": 0.456, "500 K": 0.485, "600 K": 0.503}, "vibrational_entropy_at_300_k_j_per_k_and_mole_of_atoms": 19.7, "zero_point_energy_mev_per_atom": 72.4}, "vibrations": {"method": "Our sums over the same harmonic r²SCAN+rVV10 modes and Allen–Feldman diffusivities of our DFT code, with the cells pooled. A participation ratio is 1 where all atoms share a mode's energy equally.", "known_error": "They weren't checked against measurements. In four cells of various glasses, VASP's wavenumbers agreed within about 5 cm⁻¹ (root mean square). So small a cell describes the lowest band poorly, and overstates a localised mode's participation ratio.", "columns": ["per cent of the modes", "their mean diffusivity in mm²/s", "per cent of the conductivity at 300 K", "their mean participation ratio at Γ", "per cent of the infrared intensity at Γ, by the Born charges of every cell"], "by_wavenumber_per_cm": {"0 to 100": [9.6, 0.556, 24.7, 0.25, 1.3], "100 to 200": [19.0, 0.391, 33.3, 0.35, 5.7], "200 to 300": [16.5, 0.253, 17.4, 0.38, 11.0], "300 to 400": [11.9, 0.196, 8.7, 0.3, 12.5], "400 to 500": [11.4, 0.183, 6.7, 0.25, 15.7], "500 to 600": [10.4, 0.187, 5.3, 0.21, 15.8], "600 to 700": [7.5, 0.134, 2.3, 0.14, 10.5], "700 to 800": [5.3, 0.094, 0.9, 0.08, 8.9], "800 to 900": [4.6, 0.069, 0.4, 0.06, 8.3], "900 to 1000": [2.4, 0.064, 0.2, 0.05, 5.8], "1000 to 1100": [1.1, 0.052, 0.0, 0.03, 4.1], "1100 to 1200": [0.1, 0.025, 0.0, 0.02, 0.4]}}, "dielectric_response": {"method": "Perturbation theory in r²SCAN+rVV10 by our DFT code, on a shifted 2×2×2 mesh, with the ions' part from the harmonic modes at Γ. One soft mode can dominate that part in a cell, so these are medians over every cell.", "known_error": "These weren't themselves checked against measurements. In 356 oxide cells both constants were a median 2% above those of a method in VASP, whose static constant erred by about 25% against measured oxides. That one was 1.6 to 1.8 times too high for five of nine films with much La or Zr, and only 0.4 to 0.6 of the four highest measured constants, those of Nb₂O₅, SrTa₂O₆, LaLuO₃ and a bismuth borate.", "electronic_dielectric_constant": 3.89, "static_dielectric_constant": 13.7, "mean_born_charges_e": {"Ge": 3.5, "In": 3.34, "O": -1.99, "Si": 3.37, "Sn": 4.01}}, "run_times": ["r²SCAN+rVV10 relaxation, perturbation theory with a field and Allen–Feldman sums in our DFT code, 6 runs (98 to 103 atoms): 556 to 750 s each on 16 vCPUs (AMD EPYC)."]}